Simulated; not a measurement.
{"formula": "Ba2Ga3Al4Si", "space_group": "P-4m2", "property": "electric field gradients and quadrupole couplings", "method": {"name": "r²SCAN", "program": "dft", "known_error": "In our tests on 74 crystals, 83 quadrupole couplings of various elements lay typically 10% from the measured ones, and within 25% four times in five, though small ones can be far off."}, "notes": ["The gradients are for atoms at rest. Vzz is the tensor's principal value of largest size. A coupling is the size of eQVzz/h, for the isotope's tabulated quadrupole moment Q (Stone, IAEA, INDC(NDS)-0833, 2021). A site's number counts its element's sites in the structure's order."], "caution": "Some of these results are doubtful; see the notes after them.", "values": {"sites": {"Ba": {"Vzz_1e21_V_per_m2": 3.11, "asymmetry": 0.47, "isotope": "137Ba", "quadrupole_coupling_size_MHz": 17.8, "highest_NQR_line_MHz": 9.2}, "Ga1": {"Vzz_1e21_V_per_m2": -8.25, "asymmetry": 0.0, "isotope": "69Ga", "quadrupole_coupling_size_MHz": 34.1, "highest_NQR_line_MHz": 17.1}, "Ga2": {"Vzz_1e21_V_per_m2": -0.63, "asymmetry": 0.22, "isotope": "69Ga", "quadrupole_coupling_size_MHz": 2.59, "highest_NQR_line_MHz": 1.31}, "Al1": {"Vzz_1e21_V_per_m2": -1.68, "asymmetry": 0.0, "Vzz_axis": "along c", "isotope": "27Al", "quadrupole_coupling_size_MHz": 5.97, "highest_NQR_line_MHz": 1.79}, "Al2": {"Vzz_1e21_V_per_m2": -1.77, "asymmetry": 0.0, "Vzz_axis": "along c", "isotope": "27Al", "quadrupole_coupling_size_MHz": 6.27, "highest_NQR_line_MHz": 1.88}, "Al3": {"Vzz_1e21_V_per_m2": 0.89, "asymmetry": 0.05, "Vzz_axis": "at right angles to c", "isotope": "27Al", "quadrupole_coupling_size_MHz": 3.15, "highest_NQR_line_MHz": 0.944}, "Si": {"Vzz_1e21_V_per_m2": -3.98, "asymmetry": 0.0}}}, "structure": {"cell": {"a": 4.568, "c": 10.775}, "sites": [["Ba", "2g", 0, 0.5, 0.2454], ["Ga", "1a", 0, 0, 0], ["Ga", "2g", 0, 0.5, 0.632], ["Al", "1c", 0.5, 0.5, 0.5], ["Al", "1d", 0, 0, 0.5], ["Al", "2g", 0, 0.5, 0.8781], ["Si", "1b", 0.5, 0.5, 0]], "relaxed_in": "r²SCAN", "starting_structure": "a calculated one from the Alexandria database"}, "ground_state": {"method": "r²SCAN", "program": "dft", "energy_above_hull_meV_per_atom": 40, "magnetic_order": "none"}, "notes_on_the_results": {"notes": ["By Löwdin's projections, Al1's p orbital along the axis of Vzz holds 0.71 electrons, and the two across it 0.60 each on average; Al2's p orbital along the axis of Vzz holds 0.71 electrons, and the two across it 0.60 each on average; Al3's p orbital along the axis of Vzz holds 0.64 electrons, and the two across it 0.70 each on average. These counts move charge from anions to cations, so they compare only between sites with like neighbours, and to about 0.03 electron. In our tests an imbalance of under 0.2 electron followed the gradient poorly.", "At Ba, Ga1, Ga2 and Si, a coarser mesh of k-points may change the gradient by up to a quarter, or by 0.04 × 10²¹ V/m² where it is small."]}, "run_times": {"this_property": ["r²SCAN single point with electric field gradients (10 atoms, 1,690 k-points): 17 s on 16 vCPUs (AMD EPYC).", "r²SCAN single point with electric field gradients (10 atoms, 784 k-points): 39 s on 4 vCPUs (Intel Xeon).", "r²SCAN single point (10 atoms, 384 k-points): 31 s on 4 vCPUs (Intel Xeon).", "Together these used 9.2 vCPU-minutes."]}}